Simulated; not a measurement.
{"formula": "C4H4N8", "space_group": "P2_1/c", "property": "electric field gradients and quadrupole couplings", "method": {"name": "r²SCAN+rVV10", "program": "dft", "known_error": "In our tests on 74 crystals, 83 quadrupole couplings of various elements lay typically 10% from the measured ones, and within 25% four times in five, though small ones can be far off."}, "notes": ["The gradients are for atoms at rest. Vzz is the tensor's principal value of largest size. A coupling is the size of eQVzz/h, for the isotope's tabulated quadrupole moment Q (Stone, IAEA, INDC(NDS)-0833, 2021). A site's number counts its element's sites in the structure's order.", "Our tests had no ²H, and no ¹⁴N in a molecule. Where water or a CH₃, NH₃ or NH₄ group turns, a measured coupling is an average, and can be far smaller.", "The remaining notes are on the crystal's structure and ground state.", "In a crystal of molecules, the gap in r²SCAN+rVV10 was typically 35 to 45% narrower than by G₀W₀ in our tests."], "caution": "Some of these results are doubtful; see the notes after them.", "values": {"sites": {"C1": {"Vzz_1e21_V_per_m2": -2.39, "asymmetry": 0.54}, "C2": {"Vzz_1e21_V_per_m2": -3.0, "asymmetry": 0.24}, "H1": {"Vzz_1e21_V_per_m2": 2.83, "asymmetry": 0.05, "isotope": "2H", "quadrupole_coupling_size_MHz": 0.195, "highest_NQR_line_MHz": 0.149}, "H2": {"Vzz_1e21_V_per_m2": 2.94, "asymmetry": 0.07, "isotope": "2H", "quadrupole_coupling_size_MHz": 0.203, "highest_NQR_line_MHz": 0.156}, "N1": {"Vzz_1e21_V_per_m2": -9.83, "asymmetry": 0.07, "Vzz_axis": "at 65° to its shortest bond (to N)", "isotope": "14N", "quadrupole_coupling_size_MHz": 4.86, "highest_NQR_line_MHz": 3.73}, "N2": {"Vzz_1e21_V_per_m2": -8.55, "asymmetry": 0.92, "Vzz_axis": "at 42° to its shortest bond (to N)", "isotope": "14N", "quadrupole_coupling_size_MHz": 4.23, "highest_NQR_line_MHz": 4.14}, "N3": {"Vzz_1e21_V_per_m2": -6.76, "asymmetry": 0.47, "Vzz_axis": "at 89° to its shortest bond (to C)", "isotope": "14N", "quadrupole_coupling_size_MHz": 3.34, "highest_NQR_line_MHz": 2.9}, "N4": {"Vzz_1e21_V_per_m2": -9.75, "asymmetry": 0.36, "Vzz_axis": "at 43° to its shortest bond (to N)", "isotope": "14N", "quadrupole_coupling_size_MHz": 4.82, "highest_NQR_line_MHz": 4.05}}}, "structure": {"cell": {"a": 7.41, "b": 5.226, "c": 9.199, "beta": 116.48}, "sites": [["C", "4e", 0.1577, 0.2266, 0.1544], ["C", "4e", 0.2799, 0.2159, 0.0791], ["H", "4e", 0.0756, 0.0767, 0.1796], ["H", "4e", 0.3274, 0.0635, 0.0255], ["N", "4e", 0.1492, 0.0257, 0.6998], ["N", "4e", 0.2589, 0.6187, 0.1571], ["N", "4e", 0.3391, 0.0366, 0.5827], ["N", "4e", 0.4622, 0.5794, 0.0291]], "relaxed_in": "r²SCAN+rVV10", "starting_structure": "a measured one from the Crystallography Open Database"}, "ground_state": {"method": "r²SCAN+rVV10", "program": "dft", "energy_above_hull_meV_per_atom": 511, "magnetic_order": "none"}, "notes_on_the_results": {"notes": ["By Löwdin's projections, N1's p orbital along the axis of Vzz holds 1.55 electrons, and the two across it 1.08 each on average; N2's p orbital along the axis of Vzz holds 1.45 electrons, and the two across it 1.06 each on average; N4's p orbital along the axis of Vzz holds 1.46 electrons, and the two across it 1.03 each on average. These counts move charge from anions to cations, so they compare only between sites with like neighbours, and to about 0.03 electron. In our tests such counts followed large changes of a gradient, but not always those of about 10%.", "Where the asymmetry is near 1, Vzz's sign and axis say little.", "The remaining notes are on the crystal's structure and ground state.", "Another structure of this formula, a measured one (COD 7205564) in space group P2_1/c too, made of separate C₄H₄N₈ molecules whose atoms are bonded differently, lies 60 meV per atom below the crystal."]}, "run_times": {"this_property": ["r²SCAN+rVV10 single point with electric field gradients (32 atoms, 120 k-points): 6 s on 16 vCPUs (AMD EPYC).", "r²SCAN+rVV10 single point (32 atoms, 120 k-points): 26 s on 16 vCPUs (Intel Xeon).", "Together these used 8.5 vCPU-minutes."]}}